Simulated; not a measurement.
{"property": "XPS core-level shifts at a defect", "host": "bixbyite In₂O₃", "formula": "In2O3", "space_group": "Ia-3", "defect": "Ga on a site of In next to a vacancy of In", "symbol": "Ga_In–v_In(-3)", "charge": -3, "series": ["Core-level shifts of Ga in bixbyite In₂O₃", "Core-level shifts of the host's atoms around a guest on a site of In next to a vacancy of In in bixbyite In₂O₃"], "method": "Every value is calculated by DFT, and not measured, in the plane-wave PAW program VASP 6.6.1. The cell has 160 sites, on a lattice from r²SCAN in our DFT code, with one mean-value k-point, a cutoff of 410 eV, a finer grid for the density than usual and the PAW files Ga_d_GW, In_d and O. The start is the lowest state of this charge in an earlier search of many sites, shapes and spins, in r²SCAN and HSE06. Its relaxation is in the meta-GGA r²SCAN, as a closed shell. That state's bonds, charges and core levels are used to choose at most three atoms, within 5.5 Å of the defect. On that structure, r²SCAN, the screened hybrid HSE06 and the GGA PBEsol give each one's binding energy as the difference of two total energies (ΔSCF), without and with a whole core hole. Its electron leaves the cell, the valence electrons relax, and the atoms and the other core electrons are held. The hole has no spin, and there is no spin–orbit coupling. Such an energy holds a constant of the PAW file, so only its shift is given, from a reference in the same supercell. Our own code aligns each cell with the perfect one by its far atoms' core levels, and takes out the potential of a charged defect's images, as Kumagai and Oba's point charges (Phys. Rev. B 89, 195205) in the crystal's calculated static permittivity. Bader charges are from critic2, with the smooth valence density summed in the whole density's basins, so they can differ from all-electron ones. The warm-ups start from neutral atoms' density, which in a charged cell draws a harmless warning from VASP's mixer (BRMIX).", "definitions": "A positive shift is to a higher binding energy. It's that between two peaks of one sample, with one Fermi level, in the limit of few defects. A defect that moves the Fermi level also moves all the peaks together, which isn't counted. A charged defect's own potential is counted, with no screening by free carriers or by a nearby defect of the other sign. The initial-state part is from the Kohn–Sham core level in the ground state, and the screening part is the rest, which is negative where the electrons screen the hole better than at the reference. The final state is the one that an SCF with a closed shell reached, and there are no satellites, widths or intensities. Few atoms lie beside a dilute defect, so a shift doesn't show that its peak could be seen. A small v is a vacancy.", "lab_check": "This method missed its lab check, whose mark was a mean miss of 25%. On 36 shifts of a host's atom with one or two known bonds changed, r²SCAN's mean miss was 0.63 eV, or 56% of the measured shifts' mean size (59% in HSE06 and 52% in PBEsol). Of the 34 that were measured at 0.3 eV or more, it gave 33 the right sign and 1 almost no shift, but it gave the smaller shift of Si–H in silicon the wrong sign. All are lines of O, C, Si, Ge or As, so no metal's line was checked, and none was measured at a lone defect in a bulk crystal. They are of the same bond at a surface, at an interface or in a film, where its strain, screening and charge differ. Our shift was too large in 13 of the 14 where our defect was charged (mostly O–H), and too small in 15 of the 22 where it was neutral. On 6 shifts between two forms of a guest, mostly in heavily doped or implanted samples, r²SCAN's mean miss was 2.55 eV (89%), with every sign right. Most of that miss is from two shifts in SiO₂ between forms of opposite charge, which it made about 2.5 times too large.", "known_error": "In our tests in r²SCAN, a cell about twice as large moved 35 shifts at 16 charged defects by a mean 0.02 eV (1.5% of their mean size) and at most 0.08, and 12 shifts at 6 neutral ones by a mean 0.04 eV (6%) and at most 0.15, at a deep defect in silicon. A cutoff of 600 eV with harder PAW files for the light elements moved 20 shifts by a mean 0.01 eV (0.7%). Like atoms' core levels in the perfect cells differ by up to 0.04 eV, and mostly by under 0.01, so a shift of under 0.1 eV means little. Searching 61 defects again, with three times the random moves, found a lower state at 7 of their 183 stable charges (4%).", "lines": [{"line": "Ga 2p", "atom": "Ga1", "which": "the defect's own Ga", "neighbours_in_r²SCAN": "6 O at 1.87 to 2.21 Å", "Bader_charge_in_r²SCAN_e": 1.94, "against": "the line of Ga_In(0) in the same crystal", "shift_eV": {"r²SCAN": -0.92, "HSE06": -0.92, "PBEsol": -0.9}, "agreement_between_methods": "The three methods agree on the sign. They span 0.02 eV, or 2% of their mean size.", "parts_in_r²SCAN_eV": {"initial_state": -0.91, "screening": -0.01}, "alignment_and_images_included_in_r²SCAN_eV": -1.0, "reference_sites_in_r²SCAN": [{"neighbours": "6 O at 2.05 Å", "Bader_charge_e": 1.96}]}, {"line": "O 1s", "atom": "O2", "which": "the O whose bonds the defect changes most, or one of several such, which is on or near a site of its own, 1.9 Å from the nearest part of the defect", "neighbours_in_r²SCAN": "1 Ga at 1.87 Å and 2 In at 2.12 to 2.15 Å", "Bader_charge_in_r²SCAN_e": -1.27, "against": "the line of O in the perfect crystal", "shift_eV": {"r²SCAN": -1.68, "HSE06": -1.72, "PBEsol": -1.61}, "agreement_between_methods": "The three methods agree on the sign. They span 0.11 eV, or 7% of their mean size.", "parts_in_r²SCAN_eV": {"initial_state": -1.84, "screening": 0.16}, "alignment_and_images_included_in_r²SCAN_eV": -1.07, "reference_sites_in_r²SCAN": [{"neighbours": "4 In at 2.13 to 2.23 Å", "Bader_charge_e": -1.29}]}, {"line": "In 3d", "atom": "In16", "which": "of the In at and around the defect, the one with the largest initial-state shift, which is on or near a site of its own, 3.3 Å from the nearest part of the defect", "neighbours_in_r²SCAN": "6 O at 2.08 to 2.31 Å", "Bader_charge_in_r²SCAN_e": 1.93, "against": "the line of In on the same kind of site in the perfect crystal", "shift_eV": {"r²SCAN": -1.24, "HSE06": -1.27, "PBEsol": -1.18}, "shift_from_the_mean_line_of_all_its_sites_eV": {"r²SCAN": -1.23, "HSE06": -1.25, "PBEsol": -1.17}, "agreement_between_methods": "The three methods agree on the sign. They span 0.09 eV, or 7% of their mean size.", "parts_in_r²SCAN_eV": {"initial_state": -1.25, "screening": 0.01}, "alignment_and_images_included_in_r²SCAN_eV": -1.02, "reference_sites_in_r²SCAN": [{"share": 0.25, "neighbours": "6 O at 2.18 Å", "Bader_charge_e": 1.94, "shift_from_the_mean_eV": -0.04}, {"is_this_atom's": true, "share": 0.75, "neighbours": "6 O at 2.13 to 2.23 Å", "Bader_charge_e": 1.94, "shift_from_the_mean_eV": 0.01}]}], "structure_in_r²SCAN": {"shape": "One Ga lies on a 6-fold site of In, with 6 O at 1.87 to 2.21 Å. A 6-fold site of In is empty, 3.86 Å from the Ga. The empty site of In is of kind 1 of 2, which has 6 O at 2.18 Å in the perfect crystal. The site of In that holds Ga is of kind 2 of 2, which has 6 O at 2.13 to 2.23 Å in the perfect crystal.", "largest_force_eV_per_Å": 0.02, "triplet_above_the_closed_shell_at_this_structure_and_k_point_eV": 2.06, "nearest_and_most_shifted_atoms": {"columns": "atom, x, y and z (Å from the defect's middle), Bader charge (e), and initial-state shift (eV; Ga 2p, In 3d and O 1s) from its own site in the perfect crystal, or for one of the defect's own atoms from its reference", "rows": ["Ga1 -1.438 0.015 -1.285 +1.94 -0.91", "O2 -0.153 1.083 -0.438 -1.27 -1.84", "O3 -0.004 -0.942 -2.324 -1.30 -0.93", "O4 -2.136 -1.282 0.184 -1.30 -0.95", "O5 -2.173 1.275 -2.770 -1.30 -0.80", "O6 -2.652 -1.359 -2.419 -1.29 -0.81", "O7 -2.748 1.343 -0.104 -1.30 -1.16", "O8 2.996 1.438 0.140 -1.26 -1.78", "O9 0.267 1.588 2.731 -1.26 -1.84", "O10 -0.165 -1.478 2.451 -1.26 -1.86", "O11 2.599 -1.622 -0.180 -1.26 -1.85", "O12 2.914 -1.185 2.901 -1.26 -1.82", "In13 1.422 2.433 -0.878 +1.94 -1.20", "In14 -1.079 2.092 1.214 +1.94 -1.24", "In15 3.592 -0.047 -1.204 +1.93 -1.20", "In16 -0.726 0.019 3.779 +1.93 -1.25", "In17 1.404 -2.513 3.448 +1.94 -1.24"]}, "references": {"Ga_In(0)": "One Ga lies on a 6-fold site of In, with 6 O at 2.05 Å. The site of In that holds Ga is of kind 1 of 2, which has 6 O at 2.18 Å in the perfect crystal."}, "primitive_cell_Å": ["5.0785 5.0785 5.0785", "5.0785 -5.0785 -5.0785", "-5.0785 5.0785 -5.0785"], "supercell_matrix": [[-1, 1, 0], [-1, -1, -2], [-1, -2, -1]], "nearest_image_Å": 14.4}, "run_times": ["r²SCAN relaxation in VASP, with core levels and a triplet's single point, 2 runs (159 to 160 atoms): 1,233 to 1,348 s each on 16 vCPUs (AMD EPYC).", "r²SCAN relaxation of the perfect cell in VASP, with core levels (160 atoms): 517 s on 16 vCPUs (AMD EPYC).", "r²SCAN single point in VASP, and its Bader charges in critic2, 3 runs (159 to 160 atoms): 512 to 1,088 s each on 16 vCPUs (AMD EPYC, Intel Xeon).", "r²SCAN single points without a core hole and with each, in VASP, from a semilocal warm-up, 4 runs (159 to 160 atoms): 1,145 to 3,189 s each on 16 vCPUs (AMD EPYC, Intel Xeon).", "HSE06 single point without a core hole, in VASP, from a semilocal warm-up, 3 runs (159 to 160 atoms): 2,086 to 2,300 s each on 16 vCPUs (AMD EPYC, Intel Xeon).", "HSE06 single point with a core hole, in VASP, from a semilocal warm-up, 7 runs (159 to 160 atoms): 1,771 to 2,971 s each on 16 vCPUs (AMD EPYC, Intel Xeon).", "PBEsol single points without a core hole and with each, in VASP, from a semilocal warm-up, 4 runs (159 to 160 atoms): 456 to 1,152 s each on 16 vCPUs (AMD EPYC, Intel Xeon).", "PBEsol single point without a core hole, in VASP, from a semilocal warm-up (160 atoms): 293 s on 16 vCPUs (Intel Xeon)."]}